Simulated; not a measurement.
{"formula": "Nb2Be17", "space_group": "R-3m", "property": "surface energy and work function", "of": {"face": "(0 1 -1 2)", "terminations": ["3 Be, with 3 Be at 0.78 Å and NbBe3 at 1.25 Å beneath it as cut", "3 Be, with NbBe3 at 0.47 Å beneath it as cut"]}, "method": {"name": "r²SCAN on a slab", "program": "dft", "known_error": "In our r²SCAN tests, work functions were 0.2 eV too low on average and up to 0.7 (37 faces of 16 crystals), and five elements' mean surface energies within 21% of measurement; compounds' are untested."}, "notes": ["The surface stress is rough: in our test on one face of a metal, it went from 0.8 to 1.9 N/m with the mesh and the thickness.", "The cut breaks 63.5 Be–Be (2.11 to 2.41 Å), 22.0 Nb–Be (2.61 to 2.82 Å) and 2.4 Nb–Nb (3.43 Å) bonds per nm², for the two new faces together.", "The slab's two sides differ, so its energy and stress are their means, and any pair of numbers is in the order of the terminations.", "The slab is bare and stoichiometric. A learned potential (PET-OMat) chose its cut and starting positions, from which r²SCAN relaxed it, with its middle held. A reconstruction may have been missed, and no other thickness was tried."], "values": {"mean_surface_energy_J_per_m2": 2.8, "work_function_eV": [4.42, 4.6], "mean_tensile_surface_stress_averaged_over_directions_N_per_m": 1.3, "outer_atoms_move_out_from_slab_middle_A": [{"Be": {"least": -0.15, "greatest": -0.04}}, {"Be": -0.14}]}, "structure": {"cell": {"a": 7.368, "c": 10.727}, "sites": [["Nb", "6c", 0, 0, 0.34], ["Be", "6c", 0, 0, 0.0989], ["Be", "9d", 0.5, 0, 0.5], ["Be", "18f", 0.2943, 0, 0], ["Be", "18h", 0.1641, 0.8359, 0.489]], "relaxed_in": "r²SCAN", "starting_structure": "a calculated one from the Materials Project", "slab": {"atoms": 57, "thickness_A": 12.3, "surface_cell": {"a": 5.56, "b": 7.37, "gamma": 90.0}}}, "ground_state": {"method": "r²SCAN", "program": "dft", "energy_above_hull_meV_per_atom": 0, "magnetic_order": "none"}, "run_times": {"this_property": ["The learned potential PET-OMat, first guess at the structure, which DFT may not use (19 atoms): 10 s on 4 vCPUs (AMD EPYC).", "The learned potential PET-OMat, screening and relaxations of candidate slabs, 4 runs: from 37 s (at most 112 atoms, 1 face) to 2.4 min (at most 112 atoms, 10 faces) on 16 vCPUs, summing to 5.7 min.", "r²SCAN relaxation in a fixed cell, 4 runs (cell with vacuum): from 18 s (57 atoms, 25 k-points, 5 steps) to 58 s (76 atoms, 28 k-points, 7 steps) on 16 vCPUs (AMD EPYC), summing to 2.4 min.", "r²SCAN single point, 8 runs: from 13 s (57 atoms, 64 k-points, cell with vacuum) to 64 s (76 atoms, 50 k-points, cell with vacuum) on 16 vCPUs (AMD EPYC), summing to 3.8 min.", "Together these used 3.2 vCPU-hours.", "These runs were for 4 cuts of its faces together."]}}